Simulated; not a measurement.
{"what": "the Ga 2p and N 1s XPS lines at a defect", "defect": "a dangling bond on Ga, backed by three N", "place": "0.7 Å into the GaN from interface 1, the Ga face, (0001), of GaN under SiO₂", "stack": "SiO₂ on the polar faces of GaN", "series": ["XPS lines: the dangling bonds of one stack, in a stack of SiO₂ on the polar faces of GaN"], "model": "The clean cell has 266 atoms and is 11.5 × 11.5 Å in the plane. It repeats 12 Å of GaN and 13 Å of amorphous SiO₂, with no vacuum. In the plane the GaN has r²SCAN's lattice constant (a = 3.184 Å). The film is one small, fully bonded network of about 2.3 g/cm³, which stands in for the glass. Interface 1 has 12 Ga–O bonds to the film. Interface 2 has seven N–Si and four N–Ga bonds to the film, with four Ga atoms in the film beside it. Both faces' bonding was chosen by counting electrons, to fill every bond and to offset the crystal's polarisation. The cell has one threefold Ga atom and three threefold O atoms. The cell is one of 48 networks that were annealed by switching bonds under a model of springs, with six H atoms on chosen sorts of site. The learned potential PET-MAD relaxed the lowest, and r²SCAN chose among eight for a low energy, a clean gap, a small field in the channel and a usual density. The cell was aged until 47 anneals and pushes with PET-MAD proposed nothing that r²SCAN put 0.01 eV lower. r²SCAN then relaxed its atoms and its period. A real interface has many local structures, and this is only one.", "method": "XPS binding energies by ΔSCF in VASP 6.6.1, with plane waves to 420 eV and PAW potentials, in the screened hybrid HSE06, the meta-GGA r²SCAN and the GGA PBEsol, each self-consistent. A binding energy is the total energy with one core electron taken from one atom, less the ground state's, with the atoms held. The valence electrons relax about the hole. The hole is spherical and has no spin, and the other core electrons are frozen, so there are no multiplets, spin–orbit splittings, satellites or widths. The structures were relaxed beforehand in our DFT code's HSE06. The runs have the one k-point (¼, ¼, ¼). The electron leaves the cell, and the hole's periodic images are removed by this study's own solution of Komsa and Pasquarello's model, with the layers' calculated optical permittivities. That leaves a lone hole at its nearest interface, with the thick layer on each side going on for ever, and with any layer of under 8.5 Å between them as it is. No layer has free carriers. The defect has the lowest form that a search found near its site, from starts that were built by rule or proposed by learned potentials. It's named as it was built, and its bonds show what it became. Only a few of the added and near atoms have a hole. Most near ones were picked for a bond to an added atom or for the largest change of their potential in our DFT code, so they aren't typical. Each charge has the spin that a search for lower electronic states found in our DFT code, and keeps it with the hole. Of the charges that stayed at the defect, those given are up to three that HSE06 has lowest as the Fermi level crosses the gap of GaN, with the one at its top, and the neutral one of a bare O vacancy. None under −4 was tried, and those over +4 only for some impurities and added protons. The defect's own images are removed by that model too, with static permittivities, and its cell is lined up with the clean stack at the far atoms. The PAW files are Ga_d, H, N, O and Si_GW. VASP's warning from BRMIX comes once, as a charged cell's run starts from neutral atoms' densities, and is harmless there. Where mixing didn't settle, a run went on by direct minimisation, and any error from FEXCP is that first try's.", "known_errors": "Against measurements, this study's HSE06 values (r²SCAN's at metals) were off on average by 0.32 eV (28.4%) in 55 shifts of atoms at interfaces or defects (with the right sign in 50 of the 51 of 0.3 eV or more), 0.33 eV (12.1%) in 16 shifts between layers (with the right sign in 16 of the 16 of 0.3 eV or more) and 0.42 eV (42% of a typical shift of 1 eV) in 38 lines counted from another element's or from a metal's Fermi level. Our marks are 25% with nine right signs in ten for each of the first two groups, and 0.5 eV for the third. By those, the first misses. Without GeO₂'s values, whose miss led us to change Ge's PAW file, the first group was 0.29 eV (26.6%) off, and the first misses. 49 more measured values have no calculated one. A measured peak's assignment to a bonding is itself often inferred, and some were measured on another shell, as Ga's and Ge's 3d. Of the shifts in the first two groups, Ga's 6 were 0.39 eV (55%) off, too small. As a test of the frozen core, HSE06's shifts between gas molecules were set against all-electron ΔSCF in PySCF: Ga 2p was, on average over 2 shifts, 0.08 eV (5%) too large; N 1s was, on average over 5 shifts, 0.07 eV (2%) off. In r²SCAN, a cell of twice the area moved six shifts in three clean stacks by up to 0.04 eV (4% of a shift of 1 eV), and a 4 × 4 mesh of k-points by up to 0.01. A shift between two layers includes this model's interface dipole. Its error can only be judged from the band offsets, which have the functional's own error too. In our DFT code's HSE06 its barrier for holes from GaN into amorphous SiO₂, at its (0001) face, is 1.16 eV (53%) under the median of 4 laboratories' measurements, which span 1.4 eV. In our DFT code's HSE06 its barrier for holes from GaN into amorphous SiO₂, at its (000-1) face, is 1.60 eV (60%) under the median of 2 laboratories' measurements, which span 1.1 eV. Over this study's defects the size checks average 0.02, 0.03 and 0.07 eV at charges 0, ±1 and ±2 (about 9, 3 and 6% of the initial-state changes), though far-reaching forms have none. At ±3 and ±4, where few have one, the correction for the defect's images averages 0.4 eV (25%). No higher charge has one, so those are the least sure. ", "notes": ["An unpaired electron splits the lines of the atoms that it lies on, and the values are of the mean."], "conventions": "A shift is positive where the binding energy is higher, and counts from a layer's mean line in the clean stack: Ga 2p and N 1s from that of the GaN. A mean line is that of the layer's regular inner atoms, with their mean initial state and the mean screening of up to three of them. A shift's initial-state part is that of the core's Kohn–Sham level in the ground state, and its final-state part is the rest, which comes from how the hole is screened. Each binding energy is calculated as a difference from the same line in a gas, and put on an absolute scale by the measured N 1s at 405.56 eV in NH₃ (as given in Huang, J. Chem. Theory Comput., 20, 7990, 2024). A shift uses no measured value. The valence edge of GaN is its bulk's, at the layer's middle in the clean stack, in each functional's own bands, and a crystal's includes spin–orbit coupling. Its distance from this cell's last filled level is our DFT code's, with r²SCAN's for PBEsol. A measurement from the Fermi level is higher by that level's height over the edge. An IAO charge is an atom's charge in our DFT code's intrinsic atomic orbitals, in HSE06, without the hole. Atoms keep their numbers in the clean stack. A depth counts from the plane that divides two layers, which an interface's own atoms can lie on either side of. Interface 1 is the Ga face, (0001), of GaN under SiO₂. Interface 2 is the N face, (000-1), of GaN under SiO₂. Added atoms follow the last. A change is an atom's binding energy with the defect, less its own in the clean stack. Places in Å count from the defect's centre, with z across the layers. A size check is what a cell of twice the area, relaxed again, would add to a line's initial-state part, going by the potential at that atom in our DFT code's HSE06. The values don't include it.", "mean_lines_of_the_clean_stack": [{"line": "Ga 2p", "layer": "GaN", "inner_atoms": 45, "of_which_a_hole_counts_in_the_mean": 1, "shift_eV": "the zero", "Ga 2p binding energy from the valence edge of GaN, less that of gaseous GaCl₃ from the vacuum, eV": {"HSE06": -11.11, "r²SCAN": -10.52, "PBEsol": -10.16}, "standard_deviation_of_their_initial_state_shifts_in_PBEsol_eV": 0.11, "slope_of_the_layer's_initial_state_shifts_along_z_in_PBEsol_eV_per_nm": -0.02, "part of the line that is screening by the other layers, in the continuum model, eV": 0.05}, {"line": "N 1s", "layer": "GaN", "inner_atoms": 45, "of_which_a_hole_counts_in_the_mean": 1, "shift_eV": "the zero", "N 1s binding energy from the valence edge of GaN, eV": {"HSE06": 395.29, "r²SCAN": 395.77, "PBEsol": 396.26}, "standard_deviation_of_their_initial_state_shifts_in_PBEsol_eV": 0.08, "slope_of_the_layer's_initial_state_shifts_along_z_in_PBEsol_eV_per_nm": -0.02, "part of the line that is screening by the other layers, in the continuum model, eV": 0.05}], "the_same_atoms_in_the_clean_stack": [{"atom": "Ga141", "place": "0.7 Å into the GaN from interface 1", "bonds_angstrom": {"H155": 1.531, "N125": 1.94, "N123": 1.964, "N126": 1.987}, "iao_charge": 0.65, "Ga 2p shift, eV": {"HSE06": -0.6, "r²SCAN": -0.56, "PBEsol": -0.55}, "parts_of_PBEsol's_shift_eV": {"initial_state": -0.6, "final_state": 0.05}}, {"atom": "N123", "place": "1.6 Å into the GaN from interface 1", "bonds_angstrom": {"Ga108": 1.866, "Ga149": 1.903, "Ga148": 1.926, "Ga141": 1.964}, "iao_charge": -0.89, "N 1s shift, eV": {"HSE06": -0.53, "r²SCAN": -0.53, "PBEsol": -0.49}, "parts_of_PBEsol's_shift_eV": {"initial_state": -0.67, "final_state": 0.18}}], "with_the_defect": [{"charge": "+1", "net_spin_moment_mu_B": 0, "Fermi levels at which our DFT code's HSE06 has it lowest of the charges that stayed at the defect, in eV over the valence edge of GaN where that layer comes nearest, in a gap of 3.21 eV": [0.0, 3.0], "place": "1.1 Å into the GaN from interface 1", "atoms_with_a_hole": [{"atom": "Ga141", "which": "0.0 Å from the defect's centre", "place": "1.1 Å into the GaN from interface 1", "bonds_angstrom": {"N125": 1.851, "N123": 1.861, "N126": 1.874}, "bond_angles_degrees": [115, 117, 119], "iao_charge": 0.98, "Ga 2p shift, eV": {"HSE06": 1.37, "r²SCAN": 1.27, "PBEsol": 1.2}, "parts_of_PBEsol's_shift_eV": {"initial_state": 1.19, "final_state": 0.01}, "change_eV": {"HSE06": 1.96, "r²SCAN": 1.82, "PBEsol": 1.75}, "parts_of_PBEsol's_change_eV": {"initial_state": 1.79, "final_state": -0.04}, "size_check_eV": 0.01}, {"atom": "N123", "which": "1.9 Å from the defect's centre", "place": "1.6 Å into the GaN from interface 1", "bonds_angstrom": {"Ga141": 1.861, "Ga108": 1.912, "Ga149": 1.919, "Ga148": 1.95}, "iao_charge": -0.88, "N 1s shift, eV": {"HSE06": 0.51, "r²SCAN": 0.48, "PBEsol": 0.47}, "parts_of_PBEsol's_shift_eV": {"initial_state": 0.33, "final_state": 0.14}, "change_eV": {"HSE06": 1.05, "r²SCAN": 1.0, "PBEsol": 0.96}, "parts_of_PBEsol's_change_eV": {"initial_state": 0.99, "final_state": -0.03}, "size_check_eV": 0.01}], "near_atoms_angstrom": {"Ga141": [0.0, 0.0, 0.0], "N125": [1.31, -1.29, -0.25], "N123": [-1.72, -0.51, -0.48], "N126": [0.45, 1.8, -0.27], "N96": [0.0, 0.0, -2.89], "Ga110": [1.31, -1.3, -2.24], "Ga111": [0.42, 1.8, -2.28], "Ga108": [-1.8, -0.53, -2.39], "Ga149": [-3.08, 0.57, 0.32], "Ga143": [3.02, -0.78, 0.6], "Ga142": [-0.87, 3.02, 0.56], "Ga138": [0.78, -3.08, 0.43], "Ga148": [-2.31, -2.22, 0.26], "Ga144": [2.23, 2.32, 0.11], "O152": [-2.72, -1.0, 1.71], "O154": [-0.54, 2.62, 2.29], "N135": [-2.63, 2.44, -0.13]}, "PBEsol's initial-state changes of the near atoms' lines, with no hole, eV": {"Ga141 2p": 1.79, "N125 1s": 0.96, "N123 1s": 0.99, "N126 1s": 0.89, "N96 1s": 0.6, "Ga110 2p": 0.64, "Ga111 2p": 0.6, "Ga108 2p": 0.63, "Ga149 2p": 0.56, "Ga143 2p": 0.47, "Ga142 2p": 0.49, "Ga138 2p": 0.49, "Ga148 2p": 0.54, "Ga144 2p": 0.51, "O152 1s": 0.56, "O154 1s": 0.5, "N135 1s": 0.4}}, {"charge": "0", "net_spin_moment_mu_B": 1, "hirshfeld_spins_in_dft's_HSE06": {"Ga141": 0.52}, "Fermi levels at which our DFT code's HSE06 has it lowest of the charges that stayed at the defect, in eV over the valence edge of GaN where that layer comes nearest, in a gap of 3.21 eV": [3.01, 3.21], "place": "0.7 Å into the GaN from interface 1", "atoms_with_a_hole": [{"atom": "Ga141", "which": "0.0 Å from the defect's centre", "place": "0.7 Å into the GaN from interface 1", "bonds_angstrom": {"N125": 1.957, "N123": 1.981, "N126": 2.005}, "bond_angles_degrees": [104, 105, 106], "iao_charge": 0.62, "Ga 2p shift, eV": {"HSE06": -0.46, "r²SCAN": -0.47, "PBEsol": -0.43}, "parts_of_PBEsol's_shift_eV": {"initial_state": -0.26, "final_state": -0.17}, "change_eV": {"HSE06": 0.13, "r²SCAN": 0.08, "PBEsol": 0.12}, "parts_of_PBEsol's_change_eV": {"initial_state": 0.34, "final_state": -0.22}, "size_check_eV": 0.01}, {"atom": "N123", "which": "2.0 Å from the defect's centre", "place": "1.6 Å into the GaN from interface 1", "bonds_angstrom": {"Ga108": 1.871, "Ga149": 1.901, "Ga148": 1.925, "Ga141": 1.981}, "iao_charge": -0.88, "N 1s shift, eV": {"HSE06": -0.61, "r²SCAN": -0.6, "PBEsol": -0.53}, "parts_of_PBEsol's_shift_eV": {"initial_state": -0.56, "final_state": 0.03}, "change_eV": {"HSE06": -0.08, "r²SCAN": -0.07, "PBEsol": -0.04}, "parts_of_PBEsol's_change_eV": {"initial_state": 0.1, "final_state": -0.14}, "size_check_eV": 0.01}], "near_atoms_angstrom": {"Ga141": [0.0, 0.0, 0.0], "N125": [1.33, -1.25, -0.7], "N123": [-1.67, -0.5, -0.94], "N126": [0.49, 1.81, -0.72], "Ga149": [-3.01, 0.59, -0.14], "Ga143": [3.02, -0.75, 0.15], "Ga142": [-0.8, 3.02, 0.11], "Ga138": [0.82, -3.02, -0.02], "Ga148": [-2.26, -2.17, -0.2], "O152": [-2.71, -0.98, 1.26], "Ga110": [1.32, -1.24, -2.63], "Ga111": [0.44, 1.78, -2.67], "Ga144": [2.24, 2.33, -0.34], "Ga108": [-1.73, -0.49, -2.81], "O154": [-0.46, 2.74, 1.86], "N96": [0.04, 0.03, -3.37], "O219": [1.19, 0.99, 3.03]}, "PBEsol's initial-state changes of the near atoms' lines, with no hole, eV": {"Ga141 2p": 0.34, "N125 1s": 0.14, "N123 1s": 0.1, "N126 1s": 0.06, "Ga149 2p": 0.02, "Ga143 2p": 0.03, "Ga142 2p": 0.01, "Ga138 2p": 0.03, "Ga148 2p": 0.01, "O152 1s": 0.05, "Ga110 2p": 0.07, "Ga111 2p": 0.03, "Ga144 2p": 0.01, "Ga108 2p": 0.06, "O154 1s": 0.06, "N96 1s": 0.03, "O219 1s": 0.14}}], "agreement_of_the_functionals_on_the_changes": {"margin": 0.1, "all methods": {"on_each_atom's_sign": {"agree": 2, "disagree": 0, "too_close_to_tell": 2}, "on_each_pair's_order": {"agree": 6, "disagree": 0}}, "r²SCAN against HSE06": {"on_each_atom's_sign": {"agree": 2, "disagree": 0, "too_close_to_tell": 2}, "on_each_pair's_order": {"agree": 6, "disagree": 0}, "mean_difference": -0.0575, "mean_absolute_difference_as_percent_of_the_mean_size": 7.8, "mean_absolute_difference_in_changes_between_atoms_as_percent_of_their_mean_size": 6.4}, "PBEsol against HSE06": {"on_each_atom's_sign": {"agree": 3, "disagree": 0, "too_close_to_tell": 1}, "on_each_pair's_order": {"agree": 6, "disagree": 0}, "mean_difference": -0.0675, "mean_absolute_difference_as_percent_of_the_mean_size": 10.9, "mean_absolute_difference_in_changes_between_atoms_as_percent_of_their_mean_size": 11.8}}, "median minutes for one hole on 32 CPUs, with each functional starting from the last one's orbitals": {"PBEsol": 6.4, "r²SCAN": 6.3, "HSE06": 51.9}, "run_times": ["single points of the ground state in VASP, in PBEsol, then r²SCAN, then HSE06, 3 runs (265 to 266 atoms): 4,218 to 8,851 s each on 32 vCPUs (AMD EPYC, Intel Xeon).", "single points with a core hole in VASP, in PBEsol, then r²SCAN, then HSE06, 8 runs (265 to 266 atoms): 2,924 to 6,582 s each on 32 vCPUs (AMD EPYC, Intel Xeon).", "single points with a core hole in VASP, in PBEsol, then r²SCAN (265 atoms): 965 s on 32 vCPUs (Intel Xeon)."]}